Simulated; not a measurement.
{"formula": "Hg4BeSe5", "space_group": "I-4", "property": "Seebeck coefficient against doping and temperature", "of": {"carriers": "electrons"}, "method": {"name": "Boltzmann equation at a constant relaxation time, on HSE06's bands with spin–orbit coupling, as our own script fitted them to its levels and r²SCAN's", "program": "The DFT code and BoltzTraP2 26.3.1", "known_error": "In our tests on five undoped semimetals at 300 K, it had the wrong sign in two, and missed the measured coefficients by 8 to 79 μV/K, while it gave another, Fe₂VAl, a false gap of about 1 eV. In later tests with the DFT code on ScAs and WSi₂, whose bands overlap by over 1 eV, it had the right signs, and missed their small coefficients by up to 7 μV/K. In our tests on 16 doped crystals with gaps under 1 eV in r²SCAN, it missed 66 measured coefficients by 20 μV/K in the median, and nine in ten by under 70."}, "notes": ["BoltzTraP2 interpolated the bands from 188 k-points that symmetry leaves distinct, and misses further points near the edges by about 1 meV.", "The undoped values hang on the gap, and the coefficient above all on the assumption that electrons and holes have the same relaxation time. At 300 and 600 K they hold only for a perfect crystal, since a real one's defects can outnumber so few carriers. At 300 K the coefficient can be tens of μV/K off, since the sums count no state over 18 kT from the Fermi level.", "Each mass is that of one parabolic band with as many electrons and the same conductivity or Seebeck coefficient. Those are of the electrons alone, and count the undoped crystal's own among them.", "The values without an axis are for grains of all orientations side by side.", "While one sign of carrier conducts, the coefficient depends on how the relaxation time changes with energy, and not on its length. The second set of values has scattering in proportion to the density of states, which in doped crystals missed measurements by more, nearly always falling short, and sometimes had the wrong sign.", "The highest power factor is sought among the dopings of 10¹⁷ to 10²¹ per cm³ that give the coefficient the carriers' own sign, and leave the Fermi level within 0.5 eV of the gap.", "Doping only moves the Fermi level in the static crystal's bands, which is crude at 10²¹ per cm³. Phonon drag and polarons are left out, and whether the crystal can be so doped or so heated isn't calculated.", "The remaining notes are on the crystal's structure and ground state.", "With spin–orbit coupling a gap in r²SCAN+rVV10 is usually too narrow, so it needn't be nearer the real one than the gap without."], "caution": "Some of these results are doubtful; see the notes after them.", "values": {"net_doping_per_cm3": [1e+18, 1e+19, 1e+20, 1e+21], "seebeck_coefficient_microvolt_per_K": {"300 K": [-146, -46, null, null], "600 K": [-232, -92, null, null], "900 K": [-246, -133, null, null]}, "seebeck_coefficient_with_scattering_by_density_of_states_microvolt_per_K": {"300 K": [-93, -12, null, null], "600 K": [-165, -33, null, null], "900 K": [-196, -60, null, null]}, "seebeck_coefficient_by_axis_microvolt_per_K": {"a": {"300 K": [-145, -46, null, null], "600 K": [-232, -91, null, null], "900 K": [-244, -132, null, null]}, "c": {"300 K": [-146, -47, null, null], "600 K": [-233, -93, null, null], "900 K": [-249, -134, null, null]}}, "conductivity_over_relaxation_time_1e18_per_ohm_m_s": {"300 K": [0.41, 2.9, null, null], "600 K": [0.36, 2.8, null, null], "900 K": [0.42, 2.6, null, null]}, "conductivity_over_relaxation_time_by_axis_1e18_per_ohm_m_s": {"a": {"300 K": [0.41, 2.9, null, null], "600 K": [0.36, 2.7, null, null], "900 K": [0.41, 2.6, null, null]}, "c": {"300 K": [0.41, 2.9, null, null], "600 K": [0.36, 2.8, null, null], "900 K": [0.42, 2.6, null, null]}}, "undoped_seebeck_coefficient_microvolt_per_K": {"300 K": -700, "600 K": -341, "900 K": -226}, "undoped_seebeck_coefficient_with_scattering_by_density_of_states_microvolt_per_K": {"300 K": -821, "600 K": -392, "900 K": -250}, "undoped_seebeck_coefficient_by_axis_microvolt_per_K": {"a": {"300 K": -695, "600 K": -337, "900 K": -221}, "c": {"300 K": -711, "600 K": -350, "900 K": -234}}, "undoped_conductivity_over_relaxation_time_1e18_per_ohm_m_s": {"300 K": 6.6e-05, "600 K": 0.026, "900 K": 0.23}, "undoped_conductivity_over_relaxation_time_by_axis_1e18_per_ohm_m_s": {"a": {"300 K": 6.6e-05, "600 K": 0.026, "900 K": 0.23}, "c": {"300 K": 6.6e-05, "600 K": 0.025, "900 K": 0.23}}, "undoped_carriers_of_each_sign_per_cm3": {"300 K": 130000000000000.0, "600 K": 6.2e+16, "900 K": 6.6e+17}, "fermi_level_above_the_conduction_band_bottom_eV": {"300 K": [0.05, 0.23, null, null], "600 K": [0.01, 0.21, null, null], "900 K": [-0.04, 0.18, null, null]}, "conductivity_mass_in_electron_masses": {"300 K": [0.068, 0.097, null, null], "600 K": [0.078, 0.1, null, null], "900 K": [0.091, 0.11, null, null]}, "seebeck_mass_in_electron_masses": {"300 K": [0.058, 0.072, null, null], "600 K": [0.064, 0.076, null, null], "900 K": [0.07, 0.08, null, null]}, "highest_power_factor_over_relaxation_time_1e10_W_per_m_K2_s": {"300 K": 0.88, "600 K": 2.4, "900 K": 4.6}, "doping_at_that_power_factor_per_cm3": {"300 K": 1e+18, "600 K": 4e+18, "900 K": 1e+19}, "seebeck_coefficient_at_that_power_factor_microvolt_per_K": {"300 K": -134, "600 K": -131, "900 K": -119}, "gap_of_these_bands_eV": 0.5}, "structure": {"cell": {"a": 9.336, "c": 5.957}, "sites": [["Hg", "8g", 0.1011, 0.2874, 0.4983], ["Be", "2a", 0, 0, 0], ["Se", "2c", 0, 0.5, 0.25], ["Se", "8g", 0.0843, 0.8201, 0.789]], "relaxed_in": "r²SCAN+rVV10", "starting_structure": "a calculated one, made by putting other elements into a structure from the Materials Project or the Crystallography Open Database and relaxing it with the learned potential PET-OMat"}, "ground_state": {"method": "r²SCAN+rVV10", "program": "dft", "energy_above_hull_meV_per_atom": 35, "magnetic_order": "none"}, "notes_on_the_results": {"notes": ["The bands are r²SCAN's, corrected by a fit to HSE06's own levels at 48 k-points. Near the edges the fit misses a point that is left out of it by about 5 meV, on average.", "The bands have a gap of 0.50 eV, against a gap of 0.07 eV in r²SCAN with spin–orbit coupling. HSE06 was made self-consistent on a thin k-mesh, which can widen a narrow gap by about 0.05 eV.", "Within 0.3 eV of their bottom, the conduction bands have minima at Γ (one valley).", "The undoped crystal's own electrons and holes change the coefficient by 10 μV/K or more up to 10¹⁸ per cm³ at 900 K, and the second set's often at heavier doping and lower temperature too. Those values hang on the gap, and on giving electrons and holes the same relaxation time.", "A null Seebeck coefficient at one doping is where the Fermi level would lie over 0.5 eV beyond the gap, which wasn't calculated.", "The remaining notes are on the crystal's structure and ground state.", "In r²SCAN+rVV10, a gap as narrow as this crystal's is often half the real one, or less."]}, "run_times": {"this_property": ["r²SCAN single point, 2 runs (10 atoms): 8 s (32 k-points) and 15 s (160 k-points) on 4 vCPUs (AMD EPYC).", "r²SCAN single point with band energies (10 atoms, 96 k-points, bands at 91 k-points): 10 s on 16 vCPUs (AMD EPYC).", "r²SCAN single point with band energies, 2 runs (10 atoms, 96 k-points, bands at 3 k-points): 10 s each on 4 vCPUs (AMD EPYC).", "r²SCAN+SOC single point with band energies, 8 runs (10 atoms, 81 k-points): from 18 s (bands at 3 k-points) to 60 s (bands at 63 k-points) on 16 vCPUs (AMD EPYC), summing to 4.2 min.", "Gaussian-process model of a hybrid's correction to the bands, 4 runs: 1 to 3 s each on 4 vCPUs (AMD EPYC), summing to 8 s.", "HSE06+SOC single point with band energies, 6 runs (10 atoms, 3×3×3 k-mesh, light settings): from 2.4 min (bands at 6 k-points) to 2.9 min (bands at 9 k-points) on 32 vCPUs (AMD EPYC), summing to 16 min.", "BoltzTraP2, band interpolation and Boltzmann transport (10 atoms, 10 bands, 188 irreducible k-points): 12 s on 4 vCPUs (AMD EPYC).", "BoltzTraP2, band interpolation and search for valleys (10 atoms, 10 bands, 188 irreducible k-points): 10 s on 4 vCPUs (AMD EPYC).", "Together these used 9.5 vCPU-hours."]}}